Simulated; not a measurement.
{"formula": "HfTa2Ru", "space_group": "Immm", "property": "electric field gradients and quadrupole couplings", "method": {"name": "r²SCAN", "program": "dft", "known_error": "In our tests on 74 crystals, 83 quadrupole couplings of various elements lay typically 10% from the measured ones, and within 25% four times in five, though small ones can be far off."}, "notes": ["The gradients are for atoms at rest. Vzz is the tensor's principal value of largest size. A coupling is the size of eQVzz/h, for the isotope's tabulated quadrupole moment Q (Stone, IAEA, INDC(NDS)-0833, 2021).", "Spin–orbit coupling is left out, which can move the gradients at and beside Hf and Ta. In our tests it moved some heavy elements' by next to nothing, and Bi's in Bi₂Se₃ by over half."], "caution": "Some of these results are doubtful; see the notes after them.", "values": {"sites": {"Hf": {"Vzz_1e21_V_per_m2": 8.58, "asymmetry": 0.06, "Vzz_axis": "along a", "isotope": "177Hf", "quadrupole_coupling_size_MHz": 699, "highest_NQR_line_MHz": 150}, "Ta": {"Vzz_1e21_V_per_m2": -9.51, "asymmetry": 0.3, "isotope": "181Ta", "quadrupole_coupling_size_MHz": 729, "highest_NQR_line_MHz": 155}, "Ru": {"Vzz_1e21_V_per_m2": 5.3, "asymmetry": 0.95, "isotope": "101Ru", "quadrupole_coupling_size_MHz": 59.0, "highest_NQR_line_MHz": 15.7}}}, "structure": {"cell": {"a": 3.235, "b": 4.509, "c": 9.599}, "sites": [["Hf", "2a", 0, 0, 0], ["Ta", "4j", 0.5, 0, 0.2619], ["Ru", "2c", 0.5, 0.5, 0]], "relaxed_in": "r²SCAN", "starting_structure": "a calculated one from the Alexandria database"}, "ground_state": {"method": "r²SCAN", "program": "dft", "energy_above_hull_meV_per_atom": 74, "magnetic_order": "none"}, "notes_on_the_results": {"notes": ["At Ta and Ru, a coarser mesh of k-points may change the gradient by up to a quarter, or by 0.04 × 10²¹ V/m² where it is small.", "Where the asymmetry is near 1, Vzz's sign and axis say little."]}, "run_times": {"this_property": ["r²SCAN single point with electric field gradients, 2 runs (4 atoms): 26 s (6,000 k-points) and 66 s (15,552 k-points) on 16 vCPUs (Intel Xeon)."]}}